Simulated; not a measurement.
{"formula": "Gd3ZnAlS7", "space_group": "P6_3", "property": "piezoelectric response", "method": {"name": "r²SCAN, from the Berry phases and stresses of strained cells, the Born charges and the vibrations at Γ, at 0 K, with those charges from Berry phases, and with the electronic permittivity in HSE06, in its magnetic order and averaged over that order's domains", "program": "dft", "known_error": "In our tests of r²SCAN on three crystals like wurtzite, d₃₃ was 2 to 20% from the measured one, and a soft crystal's coefficients, or those whose electrons' and atoms' parts largely cancel, can be much further off; none of those tests was on a magnet."}, "notes": ["Perturbation theory here doesn't take r²SCAN with spin, so the electronic permittivity, on which k² and g rest in part, is HSE06's. In our tests HSE06's electronic permittivity was 5% below the measured one in MnO, and 7 to 25% below PBEsol+U's in four oxides.", "The coefficients are the independent ones of one structural domain, in Voigt's notation, with x along a and y in the plane of a and b. e is for a held strain, and d for a free crystal. Both change sign in the inverted crystal.", "The remaining notes are on the crystal's structure and ground state.", "The gap in r²SCAN is typically 20 to 30% too narrow, by our tests.", "r²SCAN can choose the wrong magnetic order, or give one to a crystal that really has none."], "caution": "The crystal's structure or ground state is in some doubt; see the notes after the results.", "values": {"largest_longitudinal_e_C_per_m2": 1.02, "largest_longitudinal_d_pC_per_N": 16.8, "largest_shear_d_pC_per_N": 16.7, "size_of_hydrostatic_d_pC_per_N": 8.7, "largest_longitudinal_g_mV_m_per_N": 125, "largest_thickness_coupling_k2_percent": 9.8, "largest_shear_thickness_coupling_k2_percent": 4.9, "largest_clamped_film_e31f_C_per_m2": 0.5, "largest_harvesting_figure_GPa": 1.9, "e_C_per_m2": {"e14": 0.05, "e15": 0.1, "e31": -0.16, "e33": -1.02}, "d_pC_per_N": {"d14": 1.4, "d15": 2.9, "d31": 4.0, "d33": -16.8}, "elastic_constants_GPa": {"C11": 107, "C12": 27.4, "C13": 42.0, "C33": 80.7, "C44": 33.2}}, "structure": {"cell": {"a": 9.785, "c": 6.21}, "sites": [["Gd", "6c", 0.1524, 0.3792, 0], ["Zn", "2a", 0, 0, 0.1602], ["Al", "2b", "1/3", "2/3", 0.4224], ["S", "2b", "1/3", "2/3", 0.7843], ["S", "6c", 0.0948, 0.572, 0.2686], ["S", "6c", 0.1099, 0.2561, 0.5795]], "relaxed_in": "r²SCAN", "starting_structure": "a calculated one from the Materials Project"}, "ground_state": {"method": "r²SCAN", "program": "dft", "energy_above_hull_meV_per_atom": 41, "magnetic_order": "antiferromagnetic", "kind_of_order_is_decided_in_this_method": false}, "notes_on_the_results": {"notes": ["The longitudinal e is largest in size along c, at −1.02 C/m². Of that, −0.12 comes from the electrons with the atoms held, and −0.90 from the atoms' shifts, to which the vibration at 180 cm⁻¹ (57% S and 39% Gd, by kinetic energy) gives −0.80.", "A plate's most nearly longitudinal thickness vibration has a coupling k² of up to 9.8%, with the plate's normal along c. Along it, the static permittivity with the cell held is 13.4, and the stiffness against stretching is 81 GPa. A shear thickness vibration's k² is up to 4.9%, with the normal along any direction 31° from c. Its motion is along (x, y, z) = (0.80, −0.01, −0.61) if the normal lies between x and z, with an e of 0.41 C/m² in size and a stiffness at zero field of 26.4 GPa. The static permittivity along that normal is 13.9.", "In a film that its substrate holds in the plane, the transverse coefficient e₃₁,f, which is the charge on its faces for a stretch in the plane, is up to 0.50 C/m² in size, with the film's normal along any direction 55° from c. With that normal, e₃₁,f is −0.50 C/m² for a stretch along (x, y, z) = (−0.57, −0.06, 0.82) if the normal lies between x and z, against +0.03 for one across that. Of the −0.50, −0.06 comes from the electrons with the atoms held, and −0.44 from the atoms' shifts, to which the vibration at 180 cm⁻¹ (57% S and 39% Gd, by kinetic energy) gives −0.31. The harvesting figure e₃₁,f²/ε is up to 1.9 GPa, with the normal along any direction 55° from c, where the film's relative permittivity is 14.7.", "In size, the largest longitudinal d is 16.8 pC/N, along c. The largest voltage coefficient g of a plate with electrodes on its faces, which is d over the free crystal's permittivity, both along its normal, is 125 mV m/N, along c. The largest shear coefficient of any cut is 16.7 pC/N in size, with the field along any direction 34° from c, and the shear in a plane that contains the field. The hydrostatic coefficient, which is the polarisation that an equal pressure on all sides gives, is 8.7 pC/N in size. For a field along the polar axis, in whichever sense gives the larger result, the least of the three principal strain coefficients is −4.1 pC/N.", "For comparison, the crystal was relaxed again and calculated wholly in PBEsol. Its volume there is 4.8% smaller. Its gap on the k-mesh is then 1.52 eV. That gives a largest longitudinal e of 1.28 C/m² and d of 28.2 pC/N. That relaxation, and any run in PBEsol with phonons or Berry phases, count in this record's times, but not in its values.", "The remaining notes are on the crystal's structure and ground state.", "The crystal's relaxation moved far from the starting structure.", "The magnetic order is undecided, since the lowest states are too close to rank with confidence."]}, "run_times": {"this_property": ["r²SCAN finite-difference Γ-point phonons with their ground state (24 atoms, 45 k-points, spin-polarised): 2.2 h on 16 vCPUs (Intel Xeon).", "r²SCAN single point with Berry-phase polarisation, 82 runs (24 atoms, spin-polarised): from 27 s to 2.0 min (both of those: 45 k-points) on 16 vCPUs, summing to 86 min.", "HSE06 single point (24 atoms, 12 k-points, spin-polarised): 64 s on 16 vCPUs (AMD EPYC).", "HSE06 DFPT permittivity and Born charges with their ground state (24 atoms, 12 k-points, further k-points of its own for the field's response, spin-polarised): 24 min on 32 vCPUs (Intel Xeon).", "PBEsol single point, 2 runs (24 atoms, spin-polarised): 25 s (36 k-points) and 43 s (80 k-points) on 16 vCPUs (AMD EPYC).", "PBEsol relaxation (24 atoms, 36 k-points, spin-polarised, 9 steps): 57 s on 16 vCPUs (AMD EPYC).", "PBEsol single point with band energies, 3 runs (24 atoms, 80 k-points, spin-polarised): from 29 s (bands at 8 k-points) to 94 s (bands at 106 k-points) on 16 vCPUs (AMD EPYC), summing to 3.0 min.", "PBEsol DFPT Γ-point phonons, permittivity and Born charges with their ground state (24 atoms, 36 k-points, further k-points of its own for the field's response, spin-polarised): 20 min on 16 vCPUs (Intel Xeon).", "PBEsol single point with Berry-phase polarisation, 9 runs (24 atoms, 96 k-points, spin-polarised): 45 s to 2.0 min each on 16 vCPUs, summing to 12 min.", "Together these used 81 vCPU-hours."]}}